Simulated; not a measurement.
{"formula": "Sr3Pd8Ag", "space_group": "R3m", "property": "plasma frequency and Fermi velocity", "method": {"name": "r²SCAN", "program": "The DFT code and BoltzTraP2 26.3.1", "known_error": "In our tests on 28 metals, its plasma frequencies missed the measured ones by 13% in the median and were mostly too high, most of all in the magnets Fe and FeSn, at 1.7 and 2.6 times the measured."}, "notes": ["BoltzTraP2 interpolated the bands from 290 irreducible k-points. The sums over the Fermi surface are at 300 K, without spin–orbit coupling. The plasma frequency is Drude's, unscreened. All electrons are taken to have one mean free path λ, which isn't calculated. Correlations that make electrons heavier are left out."], "values": {"plasma_frequency_eV": 3.06, "rms_fermi_velocity_1e5_m_per_s": 3.56, "resistivity_times_mean_free_path_1e-16_ohm_m2": 19.8, "lowest_plasma_frequency_eV": 2.71, "highest_plasma_frequency_eV": 3.22, "resistivity_times_mean_free_path_along_best_axis_1e-16_ohm_m2": 18.5, "resistivity_times_mean_free_path_along_worst_axis_1e-16_ohm_m2": 23.0}, "structure": {"cell": {"a": 5.481, "c": 26.773}, "sites": [["Sr", "3a", 0, 0, 0], ["Sr", "3a", 0, 0, 0.1289], ["Sr", "3a", 0, 0, 0.5133], ["Pd", "3a", 0, 0, 0.317], ["Pd", "3a", 0, 0, 0.8173], ["Pd", "9b", 0.1671, 0.8329, 0.3994], ["Pd", "9b", 0.1667, 0.8333, 0.9018], ["Ag", "3a", 0, 0, 0.6362]], "relaxed_in": "r²SCAN", "starting_structure": "a calculated one from the Alexandria database"}, "ground_state": {"method": "r²SCAN", "program": "dft", "energy_above_hull_meV_per_atom": 25, "magnetic_order": "none"}, "notes_on_the_results": {"notes": ["The plasma frequency is 3.22 eV in the ab plane and 2.71 along c, with a root mean square of 3.06. On their own k-mesh, these sums have 0.55 states per eV and atom at the Fermi level.", "The resistivity times λ is 18.5 × 10⁻¹⁶ Ω m² in the ab plane and 23.0 along c, with a harmonic mean of 19.8."]}, "run_times": {"this_property": ["r²SCAN single point with band energies (12 atoms, 196 k-points, bands at 48 k-points): 31 s on 4 vCPUs (AMD EPYC).", "r²SCAN single point with band energies, 4 runs (12 atoms, 196 k-points): from 19 s (bands at 98 k-points) to 43 s (bands at 320 k-points) on 16 vCPUs (AMD EPYC), summing to 2.3 min.", "BoltzTraP2, band interpolation and Boltzmann transport, 3 runs (12 atoms, 7 bands): from 3 s (48 irreducible k-points) to 4 s (290 irreducible k-points) on 4 vCPUs (AMD EPYC), summing to 11 s.", "Together these used 40 vCPU-minutes."]}}